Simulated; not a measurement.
{"series": "Capture at the levels of Au_Si–C_Si in silicon", "what_changes": "the charge", "about": "These values are gathered from the members' own records, and the series may have further members that aren't given here. A pair of members is compared in the methods that have both. The methods disagree on it if two put it in opposite orders, each by more than any stated margin, and it's otherwise too close to tell if one is within that margin. Signs are counted likewise. A percentage is null where the mean size is within the margin. Agreement between methods doesn't show that they're right.", "quantities": [{"quantity": "the level above the valence band, in eV", "methods_and_checks": ["DFT, in supercells of 120 to 224 sites, with the screened hybrid HSE06, r²SCAN with 1/ε∞ of exact exchange (DD-r²SCAN), the middle-range hybrid HISS and plain r²SCAN. Each has its own band edges and its own curves, along the line between the two charges' minima. A small v is a vacancy. HSE06's levels passed their lab check, missing 55 measured ones, mostly in Si, Ge and GaN, by 0.13 eV on average (10% of the gap), while HISS's and r²SCAN's failed it. HSE06's differences within a host missed by 0.14 eV, nearly their own mean size, its only three in oxides were about 0.4 eV too shallow, and no gate oxide or silicon nitride was checked."], "members": [{"member": "(+1/0)", "HSE06": 0.26, "DD-r²SCAN": 0.24, "r²SCAN": 0.11}, {"member": "(0/-1)", "note": "Its own record has further notes.", "HSE06": 0.61, "DD-r²SCAN": 0.57, "HISS": 0.73, "r²SCAN": 0.43}]}, {"quantity": "the mean of the two charges' relaxation energies, in eV", "methods_and_checks": ["DFT, in supercells of 120 to 224 sites, with the screened hybrid HSE06, r²SCAN with 1/ε∞ of exact exchange (DD-r²SCAN), the middle-range hybrid HISS and plain r²SCAN. Each has its own band edges and its own curves, along the line between the two charges' minima. A small v is a vacancy. These missed their lab check: 20 in HSE06, mostly in GaN, were too large by 0.17 eV on average (53% of their mean), as an offset and not a factor, though changes within a host were good to 28%."], "members": [{"member": "(+1/0)", "note": "r²SCAN's rests on an extended curve.", "HSE06": 0.1, "DD-r²SCAN": 0.09, "HISS": 0.12, "r²SCAN": 0.06}, {"member": "(0/-1)", "note": "Its own record has further notes.", "HSE06": 0.11, "DD-r²SCAN": 0.11, "HISS": 0.13, "r²SCAN": 0.07}], "agreement": {"margin": 0.03, "all methods": {"on_each_member's_sign": {"agree": 2, "disagree": 0}, "on_each_pair's_order": {"agree": 0, "disagree": 0}}, "DD-r²SCAN against HSE06": {"on_each_member's_sign": {"agree": 2, "disagree": 0}, "on_each_pair's_order": {"agree": 0, "disagree": 0}, "mean_difference": -0.005, "mean_absolute_difference_as_percent_of_the_mean_size": 4.8, "mean_absolute_difference_in_changes_between_members_as_percent_of_their_mean_size": null}, "HISS against HSE06": {"on_each_member's_sign": {"agree": 2, "disagree": 0}, "on_each_pair's_order": {"agree": 0, "disagree": 0}, "mean_difference": 0.02, "mean_absolute_difference_as_percent_of_the_mean_size": 19.0, "mean_absolute_difference_in_changes_between_members_as_percent_of_their_mean_size": null}, "r²SCAN against HSE06": {"on_each_member's_sign": {"agree": 2, "disagree": 0}, "on_each_pair's_order": {"agree": 0, "disagree": 0}, "mean_difference": -0.04, "mean_absolute_difference_as_percent_of_the_mean_size": 38.1, "mean_absolute_difference_in_changes_between_members_as_percent_of_their_mean_size": null}}}, {"quantity": "the classical barrier to capturing an electron, in eV, where the level is in the gap and the curves give one under 2.5", "methods_and_checks": ["DFT, in supercells of 120 to 224 sites, with the screened hybrid HSE06, r²SCAN with 1/ε∞ of exact exchange (DD-r²SCAN), the middle-range hybrid HISS and plain r²SCAN. Each has its own band edges and its own curves, along the line between the two charges' minima. A small v is a vacancy. These missed their lab check: half of 16 in HSE06 were 0.12 to 2.3 eV where the measured activation energy is under 0.09, so a high one doesn't show that the real capture is slow."], "members": [{"member": "(+1/0)", "note": "HSE06's, DD-r²SCAN's, HISS's and r²SCAN's rest on an extended curve."}, {"member": "(0/-1)", "note": "Its own record has further notes."}]}, {"quantity": "the classical barrier to capturing a hole, in eV, where the level is in the gap and the curves give one under 2.5", "methods_and_checks": ["DFT, in supercells of 120 to 224 sites, with the screened hybrid HSE06, r²SCAN with 1/ε∞ of exact exchange (DD-r²SCAN), the middle-range hybrid HISS and plain r²SCAN. Each has its own band edges and its own curves, along the line between the two charges' minima. A small v is a vacancy. These missed their lab check: half of 16 in HSE06 were 0.12 to 2.3 eV where the measured activation energy is under 0.09, so a high one doesn't show that the real capture is slow."], "members": [{"member": "(+1/0)", "HSE06": 0.08, "DD-r²SCAN": 0.08, "r²SCAN": 0.01}, {"member": "(0/-1)", "note": "Its own record has further notes. HSE06's, DD-r²SCAN's and HISS's rest on an extended curve."}]}]}